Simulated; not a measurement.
{"title": "Infrared bands of the groups that end chlorinated rutile TiO₂(110), with 2.6 terminal Cl and 2.6 bridging Cl per nm²", "sort": "a face's ending", "surface": "chlorinated rutile TiO₂(110), with 2.6 terminal Cl and 2.6 bridging Cl per nm²", "series": [{"series": "faces that are ended with Cl", "what_changes": "the surface", "here": "chlorinated rutile TiO₂(110), with 2.6 terminal Cl and 2.6 bridging Cl per nm²"}], "method": {"structures": "The slab was cut from the bulk crystal, with 3 trilayers, of which the lowest is held. Some of the top layer's O were each exchanged for two Cl, at places that were sought with the learned potential PET-MAD and ranked in r²SCAN+rVV10. Its back has split water, which stands in for the crystal below. Binding on this face swings with the number of layers. On the bare slab, split water is bound about 0.1 eV (8%) more strongly than the mean for six and seven layers, and NH₃ within 2% of it. The slab's lowest empty level lies in its lower half, about 0.2 eV inside the upper half's gap. Its Cl are crowded, as close as about 3 Å, so taking one off also releases strain. r²SCAN+rVV10 in our DFT code relaxed the slab. The periodic cell is 10.97 by 10.97 Å at 72°, with about 10 Å of vacuum along z. For this record each method relaxed all but the 54 held atoms again, in that same cell, by our quasi-Newton optimiser on VASP's forces, to 0.015 eV/Å unless a doubt says otherwise.", "dft": "Plane-wave PAW DFT in VASP 6.6.1, with a cutoff of 520 eV, a 2×2 mesh of k-points shifted from Γ by 0.5 and 0.5 of a step, Gaussian smearing of 0.01 eV, a dipole correction, and no spin unless a note says so. A value is r²SCAN+rVV10's unless it names another method.", "vibrations": "Each method's force constants are from central differences of its forces, at ±0.03 Å, or ±0.015 Å for an H on C, N, O, F or another H. Only the atoms whose positions are listed move: the top's ending groups, and usually the atoms that hold them. The others are held in place, and atoms that a translation of the slab relates share their constants.", "bands": "A band gathers nearby modes with one assignment, and gives their summed intensity and their mean wavenumber, weighted by the intensities of r²SCAN+rVV10's modes. Another method's modes, and those with every moving H replaced by D, are matched by overlap, and left out where that is poor. Modes under 300 cm⁻¹ aren't given, nor the slab's own, nor most that are dark because like groups move out of phase. A band's coupling is the kinetic energy that the held neighbours would have as free masses, as a share of its own. It's stated from 4%, where the band is less sure, and the band is left out from 8%, or from 30% for a ligand's own motion. Some that are given still lie among the slab's own phonons, and would mix with them.", "assignments": "Symmetric and antisymmetric compare a bridge's bonds to like atoms, and otherwise the like bonds of the atom that is named first.", "intensities": "An intensity is the usual double-harmonic one, per mole of cells, for only the named directions of the field. The normal one is from the slope of the whole cell's dipole, so it includes the slab's screening, and is that for a field in the vacuum. No in-plane one is given for a structure with spin, a gap under 0.5 eV or Born charges that failed our checks, where a band that looks weak may be strong for a field along the surface."}, "known_errors": ["Against 27 measured bands of groups on oxides and nitrides, mostly as powders or films, r²SCAN+rVV10's wavenumbers (with anharmonicity for stretches of H, and otherwise harmonic) are a median 1.5% off, or 27 cm⁻¹, with 11 too high. 25 are within 6%, and the worst is 9% off. Of 24 differences of 20 cm⁻¹ or more between like bands, 19 have the right sign, and their median error is 60%. 2 more measured bands couldn't be matched with a calculated one. 1 hadn't finished, and couldn't turn the verdict. That missed our marks, which were a median of 2.5%, nine in ten within 6%, four signs in five, and differences to 50%.", "Intensities weren't checked on surfaces. In 21 measured bands of 8 small gases, r²SCAN+rVV10's are a median 18% off, and lie between 0.7 and 1.6 times the measured ones, which are themselves unsure by 10 to 20%.", "On 10 structures, letting one more shell of atoms move moved the bands above 1200 cm⁻¹ by a median of under 0.1% (at most 0.9%), and moved or split the lower ones by a median 0.7% (at most 7.4%). The former's intensities of over 10 km/mol changed by a median of under 1% (at most 87%).", "On 10 structures, a cutoff of 800 eV with finer grids (or on a metal a finer k-mesh and semicore shells) moved the bands above 1200 cm⁻¹ by a median 0.4% (at most 0.9%), and moved or split the lower ones by a median 0.2% (at most 2.1%). The former's intensities of over 10 km/mol changed by a median 3% (at most 25%).", "Wavenumbers are unscaled, and are for this one structure at rest, with its periodic images moving in phase. Overtones, Fermi resonances, line widths, temperature, other conformers and sites, and coupling to groups that are held are all left out."], "on_this_surface": {"moving_atoms": "Ti₈Cl₆", "modes_given": "0 of 42", "strongest_left_out_for_their_coupling": ["Ti–Cl stretch of Cl on two Ti", "Ti–Cl stretch of Cl on Ti", "symmetric Ti–Cl stretch of Cl on two Ti"], "positions_Å": "Ti98 4.78 3.52 13.79; Ti99 -1.43 6.97 13.82; Ti100 2.37 1.73 13.79; Ti103 -0.58 3.58 13.61; Ti104 -10.35 -3.55 13.57; Ti105 -5.60 -0.05 13.64; Ti106 -7.81 -1.72 13.57; Ti107 -3.09 1.76 13.45; Cl122 -1.86 2.64 15.40; Cl125 -9.04 -2.64 15.42; Cl126 -4.29 0.78 15.41; Cl127 2.25 1.60 15.99; Cl128 4.88 3.68 15.99; Cl129 -1.48 6.98 16.03"}, "notes": ["No band is left to give on this surface, since every mode is too low, dark, the slab's own, or too strongly coupled to the held atoms."], "run_times": ["r²SCAN+rVV10 relaxation in VASP, after a rough warm-up in PBEsol (129 atoms): 10,294 s on 32 vCPUs (AMD EPYC).", "r²SCAN+rVV10 force constants and dipole derivatives by finite differences in VASP, after a rough warm-up in PBEsol, 7 runs (129 atoms): 9,853 to 21,904 s each on 32 vCPUs (AMD EPYC, Intel Xeon).", "rev-vdW-DF2 relaxation in VASP, after a rough warm-up in PBEsol (129 atoms): 20,685 s on 32 vCPUs (AMD EPYC).", "rev-vdW-DF2 force constants and dipole derivatives by finite differences in VASP, after a rough warm-up in PBEsol, 4 runs (129 atoms): 8,264 to 15,913 s each on 32 vCPUs (AMD EPYC, Intel Xeon).", "PBEsol relaxation in VASP, after a rough warm-up in PBEsol, 2 runs (129 atoms): 1,259 to 23,060 s each on 32 vCPUs (AMD EPYC).", "PBEsol force constants and dipole derivatives by finite differences in VASP, after a rough warm-up in PBEsol, 2 runs (129 atoms): 20,192 to 34,384 s each on 32 vCPUs (AMD EPYC).", "PBEsol Born charges by perturbation theory in VASP, after a rough warm-up in PBEsol (129 atoms): 9,000 s on 32 vCPUs (AMD EPYC)."]}